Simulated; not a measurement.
{"subject": "A step of wet etching: the Si–N bond of SiH–NH at a corner of the cage Si₄(NH)₆, whose other corners bear H, attacked in water by H₃O⁺ (hydrolysis), with 3 further water molecules", "context": "The cluster is a free molecule that stands for one site of silicon nitride, with no lattice to hold it. The etchant is met in acid baths. Clusters and etchants are crossed systematically, so this needn't be a workable etch, and one step's rate isn't a film's etch rate.", "cluster_smiles": "N1[SiH]2N[SiH]3N[SiH]1N[SiH:1](N2)[NH:2]3", "etchant_smiles": "[OH3+:3]", "numbered_atoms": "1 is the centre, 2 leaves it, and 3 or an atom like it attacks. Protons on N, O, S and halogens are free to move, so the names are of the starting forms.", "total_charge": 1, "method": {"search": "A learned potential (OrbMol-v2), with a correction for the solvent that we fitted to DFT, searched at random for the complexes, intermediates and saddles, with protons passing directly or by way of the other molecules. It kept only paths on which the named etchant breaks the named bond, though a water may bind the centre too, and which leave the cluster's other bonds whole. So an attack by another of the molecules, on another bond or on a capping group may be faster. Most of that search ran on a quicker network that we taught to copy the potential, which then refined the lowest. All structures are closed shells, so no path by way of radicals, or of the solid's own electrons and holes, was searched.", "structures_and_vibrations": "B3LYP-D4 in PySCF, in a C-PCM continuum of water with SMD's radii (but at least 2 Å for metals), then converged the lowest candidates, followed each saddle downhill to both its ends by relaxations in short steps, and gave the vibrations, by differences of its forces. Its basis is def2-SVP on H to F, and def2-TZVP on heavier atoms without the main groups' f functions, with diffuse functions on N, chalcogens and halogens. Every structure, vibration and energy here is from DFT or beyond. ", "energies": "Final energies are single points by PySCF, in the def2-TZVPD basis with density fitting, in SMD's continuum of water at 25 °C, with SMD18's radii for Br and I and at least 2 Å for each metal. Elements past Kr have def2's scalar-relativistic core potentials, and there is no other relativity, no spin–orbit coupling and no counterpoise correction. The second continuum is C-PCM, with 1.2 times the van der Waals radii (1.32 Å for H, and at least 2.4 Å for metals) and no surface tensions. The values in a vacuum are on the same structures. There most ions with two or more negative charges don't bind their last electrons, which only the basis holds in. CCSD(T) is a composite estimate of its basis limit in a vacuum, with ωB97M-V's solvation energy added: Hartree–Fock in quadruple zeta, MP2's correlation extrapolated from triple and quadruple zeta (both by PySCF), and Psi4's DLPNO-CCSD(T) less its local MP2 in triple zeta, with its normal cut-offs, but for a tight one on pairs and looser ones on triples. The bases are jun-cc-pV(n+d)Z for H, B to F and Al to Cl, cc-pwCVnZ for the d block, and aug-cc-pwCVnZ less its highest diffuse shell for the heavier p block, with core potentials from Cu on. The d block's outer cores and the heavier p block's d shells are correlated, and other cores are frozen. On 14 small reactions of ours, the local approximation was 0.014 eV (0.6% of their mean size) from canonical CCSD(T) on average, and at most 0.04 eV (3%), and bound every complex a little too weakly.", "charges_and_bond_orders": "Charges, Wiberg's bond orders (both in intrinsic atomic orbitals) and frontier levels are ωB97M-V's in SMD. Atoms are numbered by their lines in that point's own structure, and angles are in degrees.", "free_energies": "A free energy adds to each method's energy the zero-point and thermal terms of a rigid rotor and harmonic oscillator, with Grimme's free-rotor entropy for soft modes, at 1 mol/L. Each state is the lowest arrangement that was found for it, with no symmetry number or entropy of conformers, so values are for one bond. Changes of conformer and of hydrogen bonds, the moves of protons away from an intermediate's centre or within the reactants' and products' complexes, and a metal's uptake of water are all taken to be fast.", "barriers_and_rates": "The barrier is the largest rise in free energy along the path, from the separate reactants, their complex, or any intermediate that is reached before that rise's top. B3LYP-D4, with estimated thermal terms, judges which minima off the path are so reached. But where such a minimum seemed deep enough to raise the barrier, and its way in lay within about 30 kJ/mol of that top, ωB97M-V at 25 °C settles it for all methods. Every method's barrier is along the path that is lowest by ωB97M-V, which needn't be its own lowest. Rates are Eyring's, with no tunnelling or recrossing. The continuum is that of pure water at 25 °C at every temperature, which is a rough stand-in for a hot or concentrated bath, and its own entropy is counted in the energy. Bringing molecules together costs a gas's entropy here, so a barrier from the separate reactants probably grows too fast with temperature, by roughly 15 kJ/mol in 100 K, and these rates give no reliable activation energy."}, "known_errors": "These calculations missed their check against measurements, in every method. On 31 measured rates of molecules in water, ωB97M-V's barriers are 13 kJ/mol (17%) off on average, which is over a hundredfold in rate. It orders 49 of 53 clearly different pairs of molecules' rates rightly, but its differences are about as far off as the measured ones are large. Against 19 etch rates of Si, Ge and their compounds, each taken as one site's barrier, it's 27 kJ/mol (30%) off, and orders only 16 of 21 clear pairs rightly, so it doesn't predict selectivities. Its 22 activation energies are 30 kJ/mol (51%) too low on average. No molecule tested an oxidation, fluoride's attack on Si, or any bond of Si or Ge but Si–O, and nothing tested HfO₂, ZrO₂, a low-k film or any III–V compound but AlN. For Si–N bonds, ωB97M-V's barriers are 38 kJ/mol (40%) too low on average against six etch rates of silicon nitride, and they wrongly make it faster than silica in dilute HF. Water's own path also runs in such a bath, so a barrier above water's doesn't mean that this etchant slows the step. In our own tests, three new searches in place of the one, with an earlier and less thorough way of following them up, moved 102 barriers by 4 kJ/mol (6%) on average, 13 of them by over 10, and by at most 26. Converging and vibrating the structures again in a triple-zeta basis on every atom moved 21 smaller cases' barriers by 1.2 kJ/mol (1.4%) on average, and by at most 4. The forces leave out the grid's response. Adding it, on a finer grid, moved 34 structures' free energies by 0.3 kJ/mol on average (0.4% of a typical barrier), and by at most 3.", "separate_reactants": {"about": "The zero of every level is the cluster alone at 1 mol/L, and the etchant together with its waters at 1 mol/L, each in the continuum.", "cluster": {"centre": "Si8", "centre's_charge": 1.47, "centre's_neighbours": [{"atoms": "Si8–N10", "group": "NH(Si), which leaves", "length_ang": 1.748, "bond_order": 0.76, "charge": -1.2, "hydrogen_bonds_accepted": 0}, {"atoms": "Si8–N7", "group": "NH(Si)", "length_ang": 1.74, "bond_order": 0.8, "charge": -1.2, "hydrogen_bonds_accepted": 0, "angle_from_the_leaving_atom": 106}, {"atoms": "Si8–N9", "group": "NH(Si)", "length_ang": 1.754, "bond_order": 0.75, "charge": -1.2, "hydrogen_bonds_accepted": 0, "angle_from_the_leaving_atom": 108}, {"atoms": "Si8–H18", "group": "H", "length_ang": 1.475, "bond_order": 0.9, "charge": -0.16, "angle_from_the_leaving_atom": 112}], "highest_filled_eV": -9.244, "lowest_empty_eV": 0.757}, "etchant_with_its_waters": {"molecules": "H₃O⁺ + 3 H₂O", "highest_filled_eV": -12.24, "imaginary_modes_counted_as_real_per_cm": ["30i"]}}, "mechanism": "associative: the centre takes a new group, and the bond breaks afterwards", "lowest_path_found": [{"point": "the reactants' complex", "molecules": "Si₄H₁₁N₆⁺ + 4 H₂O", "free_energy_at_25_C_kJ_per_mol": {"ωB97M-V": -8.1, "PBE0-D3(BJ)": -18.3, "r²SCAN-D4": -10.8, "LC-ωPBE-D3(BJ)": -15.8, "ωB97M-V in C-PCM": -11.2}, "energy_without_thermal_terms_by_ωB97M-V_kJ_per_mol": -73.9, "centre": "Si8", "centre's_charge": 1.49, "centre's_neighbours": [{"atoms": "Si8–N10", "group": "NH(Si), which leaves", "length_ang": 1.736, "bond_order": 0.8, "charge": -1.17, "hydrogen_bonds_accepted": 1}, {"atoms": "Si8–N7", "group": "NH₂(Si)", "length_ang": 1.818, "bond_order": 0.65, "charge": -0.98, "hydrogen_bonds_accepted": 0, "angle_from_the_leaving_atom": 104}, {"atoms": "Si8–N9", "group": "NH(Si)", "length_ang": 1.735, "bond_order": 0.8, "charge": -1.17, "hydrogen_bonds_accepted": 1, "angle_from_the_leaving_atom": 111}, {"atoms": "Si8–H22", "group": "H", "length_ang": 1.467, "bond_order": 0.91, "charge": -0.12, "angle_from_the_leaving_atom": 113}]}, {"point": "held point 1", "what": "No lower saddle was found for this part, in which Si8–O14 forms. In its place this is the structure relaxed with Si8–O14 held apart, from which DFT falls to the bonded side when it's let go.", "force_left_on_that_bond_eV_per_ang": 0.03, "free_energy_at_25_C_kJ_per_mol": {"ωB97M-V": -2.7, "PBE0-D3(BJ)": -5.5, "r²SCAN-D4": 0.3, "LC-ωPBE-D3(BJ)": -9.1, "ωB97M-V in C-PCM": 1.7}, "energy_without_thermal_terms_by_ωB97M-V_kJ_per_mol": -61.1, "centre": "Si8", "centre's_charge": 1.48, "centre's_neighbours": [{"atoms": "Si8–N10", "group": "NH(Si), which leaves", "length_ang": 1.725, "bond_order": 0.8, "charge": -1.19, "hydrogen_bonds_accepted": 1}, {"atoms": "Si8–N7", "group": "NH₂(Si)", "length_ang": 1.861, "bond_order": 0.59, "charge": -0.94, "hydrogen_bonds_accepted": 0, "angle_from_the_leaving_atom": 101}, {"atoms": "Si8–N9", "group": "NH(Si)", "length_ang": 1.715, "bond_order": 0.83, "charge": -1.19, "hydrogen_bonds_accepted": 0, "angle_from_the_leaving_atom": 114}, {"atoms": "Si8–O14", "group": "OH₂", "length_ang": 3.369, "bond_order": 0, "charge": -0.85, "hydrogen_bonds_accepted": 0, "angle_from_the_leaving_atom": 80}, {"atoms": "Si8–H22", "group": "H", "length_ang": 1.464, "bond_order": 0.92, "charge": -0.12, "angle_from_the_leaving_atom": 115}]}, {"point": "intermediate 1", "what": "an adduct", "molecules": "Si₄H₁₃N₆O⁺ + 3 H₂O", "free_energy_at_25_C_kJ_per_mol": {"ωB97M-V": -22.4, "PBE0-D3(BJ)": -25.6, "r²SCAN-D4": -23.4, "LC-ωPBE-D3(BJ)": -30.3, "ωB97M-V in C-PCM": -21.8}, "energy_without_thermal_terms_by_ωB97M-V_kJ_per_mol": -91.0, "note": "It's the same molecule as intermediate 2, but for its conformer and any protons away from the centre, with a like group named as the one that leaves. So no saddle need be crossed between them.", "centre": "Si8", "centre's_charge": 1.46, "centre's_neighbours": [{"atoms": "Si8–N10", "group": "NH(Si), which leaves", "length_ang": 1.759, "bond_order": 0.74, "charge": -1.17, "hydrogen_bonds_accepted": 1}, {"atoms": "Si8–N7", "group": "NH₂(Si)", "length_ang": 2.05, "bond_order": 0.42, "charge": -0.95, "hydrogen_bonds_accepted": 0, "angle_from_the_leaving_atom": 91}, {"atoms": "Si8–N9", "group": "NH(Si)", "length_ang": 1.738, "bond_order": 0.78, "charge": -1.19, "hydrogen_bonds_accepted": 0, "angle_from_the_leaving_atom": 116}, {"atoms": "Si8–O14", "group": "OH₂", "length_ang": 1.92, "bond_order": 0.41, "charge": -0.71, "hydrogen_bonds_accepted": 0, "angle_from_the_leaving_atom": 92}, {"atoms": "Si8–H22", "group": "H", "length_ang": 1.469, "bond_order": 0.87, "charge": -0.17, "angle_from_the_leaving_atom": 120}]}, {"point": "intermediate 2", "what": "an adduct", "molecules": "Si₄H₁₃N₆O⁺ + 3 H₂O", "free_energy_at_25_C_kJ_per_mol": {"ωB97M-V": -25.3, "PBE0-D3(BJ)": -31.0, "r²SCAN-D4": -29.9, "LC-ωPBE-D3(BJ)": -31.2, "ωB97M-V in C-PCM": -33.4}, "energy_without_thermal_terms_by_ωB97M-V_kJ_per_mol": -93.3, "note": "It's the same molecule as intermediate 1, but for its conformer and any protons away from the centre, with a like group named as the one that leaves. So no saddle need be crossed between them.", "centre": "Si8", "centre's_charge": 1.48, "centre's_neighbours": [{"atoms": "Si8–N10", "group": "NH₂(Si), which leaves", "length_ang": 2.119, "bond_order": 0.37, "charge": -0.96, "hydrogen_bonds_accepted": 0}, {"atoms": "Si8–N7", "group": "NH(Si)", "length_ang": 1.744, "bond_order": 0.76, "charge": -1.2, "hydrogen_bonds_accepted": 0, "angle_from_the_leaving_atom": 91}, {"atoms": "Si8–N9", "group": "NH(Si)", "length_ang": 1.74, "bond_order": 0.77, "charge": -1.19, "hydrogen_bonds_accepted": 0, "angle_from_the_leaving_atom": 91}, {"atoms": "Si8–O13", "group": "OH₂", "length_ang": 1.853, "bond_order": 0.46, "charge": -0.72, "hydrogen_bonds_accepted": 0, "angle_from_the_leaving_atom": 170}, {"atoms": "Si8–H22", "group": "H", "length_ang": 1.473, "bond_order": 0.86, "charge": -0.19, "angle_from_the_leaving_atom": 83}], "imaginary_modes_counted_as_real_per_cm": ["132i"]}, {"point": "saddle 1", "what": "Between the two ends of its descents, Si8–N10 breaks and H30 moves from O13 to O14.", "unstable_mode_per_cm": "137i", "that_mode_mostly_changes": ["Si8–N10"], "free_energy_at_25_C_kJ_per_mol": {"ωB97M-V": -24.3, "PBE0-D3(BJ)": -29.5, "r²SCAN-D4": -30.6, "LC-ωPBE-D3(BJ)": -28.3, "ωB97M-V in C-PCM": -32.8}, "energy_without_thermal_terms_by_ωB97M-V_kJ_per_mol": -86.5, "centre": "Si8", "centre's_charge": 1.52, "centre's_neighbours": [{"atoms": "Si8–N10", "group": "NH₂(Si), which leaves", "length_ang": 2.449, "bond_order": 0.21, "charge": -0.99, "hydrogen_bonds_accepted": 0}, {"atoms": "Si8–N7", "group": "NH(Si)", "length_ang": 1.728, "bond_order": 0.78, "charge": -1.2, "hydrogen_bonds_accepted": 0, "angle_from_the_leaving_atom": 87}, {"atoms": "Si8–N9", "group": "NH(Si)", "length_ang": 1.724, "bond_order": 0.79, "charge": -1.2, "hydrogen_bonds_accepted": 0, "angle_from_the_leaving_atom": 87}, {"atoms": "Si8–O13", "group": "OH₂", "length_ang": 1.779, "bond_order": 0.53, "charge": -0.72, "hydrogen_bonds_accepted": 0, "angle_from_the_leaving_atom": 168}, {"atoms": "Si8–H22", "group": "H", "length_ang": 1.467, "bond_order": 0.86, "charge": -0.18, "angle_from_the_leaving_atom": 76}], "other_changing_bonds": [{"atoms": "O13–H30", "length_ang": 1.044, "bond_order": 0.61}, {"atoms": "O14–H30", "length_ang": 1.474, "bond_order": 0.22}]}, {"point": "the products' complex", "molecules": "Si₄H₁₃N₆O⁺ + 3 H₂O", "free_energy_at_25_C_kJ_per_mol": {"ωB97M-V": -116.3, "PBE0-D3(BJ)": -121.1, "r²SCAN-D4": -125.4, "LC-ωPBE-D3(BJ)": -119.7, "ωB97M-V in C-PCM": -121.4}, "energy_without_thermal_terms_by_ωB97M-V_kJ_per_mol": -184.5, "centre": "Si8", "centre's_charge": 1.57, "centre's_neighbours": [{"atoms": "Si8–N10", "group": "NH₃(Si), which leaves", "length_ang": 6.21, "bond_order": 0, "charge": -0.8, "hydrogen_bonds_accepted": 0}, {"atoms": "Si8–N7", "group": "NH(Si)", "length_ang": 1.727, "bond_order": 0.77, "charge": -1.2, "hydrogen_bonds_accepted": 0}, {"atoms": "Si8–N9", "group": "NH(Si)", "length_ang": 1.732, "bond_order": 0.76, "charge": -1.2, "hydrogen_bonds_accepted": 0}, {"atoms": "Si8–O13", "group": "OH", "length_ang": 1.646, "bond_order": 0.78, "charge": -0.94, "hydrogen_bonds_accepted": 0}, {"atoms": "Si8–H22", "group": "H", "length_ang": 1.478, "bond_order": 0.85, "charge": -0.21}]}], "barrier": {"at_25_C_kJ_per_mol": {"ωB97M-V": 5.5, "PBE0-D3(BJ)": 12.8, "r²SCAN-D4": 11.1, "LC-ωPBE-D3(BJ)": 6.7, "ωB97M-V in C-PCM": 12.9}, "range_over_the_methods_kJ_per_mol": 7.4, "by_ωB97M-V_it_runs": "from the reactants' complex to held point 1", "its_parts_by_ωB97M-V_kJ_per_mol": {"energy_in_a_vacuum": 64.9, "the_continuum": -52.1, "zero_point_energy": -3.7, "thermal_enthalpy": 2.5, "minus_T_times_entropy": -6.1}}, "rates": [{"celsius": 25, "barrier_by_ωB97M-V_kJ_per_mol": 5.5, "log10_of_the_rate_per_second_with_1_mol_per_L_of_etchant": {"ωB97M-V": 11.8, "PBE0-D3(BJ)": 10.5, "r²SCAN-D4": 10.8, "LC-ωPBE-D3(BJ)": 11.6, "ωB97M-V in C-PCM": 10.5}, "log10_of_the_dilute_rate_constant_from_the_separate_reactants_by_ωB97M-V_L_per_mol_s": "so high that the reactants' meeting would limit it"}, {"celsius": 80, "barrier_by_ωB97M-V_kJ_per_mol": 6.3, "log10_of_the_rate_per_second_with_1_mol_per_L_of_etchant": {"ωB97M-V": 11.9, "PBE0-D3(BJ)": 11.1, "r²SCAN-D4": 11.3, "LC-ωPBE-D3(BJ)": 12.0, "ωB97M-V in C-PCM": 11.1}}, {"celsius": 160, "barrier_by_ωB97M-V_kJ_per_mol": 19.2, "log10_of_the_rate_per_second_with_1_mol_per_L_of_etchant": {"ωB97M-V": 10.6, "PBE0-D3(BJ)": 11.0, "r²SCAN-D4": 10.3, "LC-ωPBE-D3(BJ)": 11.4, "ωB97M-V in C-PCM": 10.1}}], "another_path": {"mechanism": "associative: the centre takes a new group, and the bond breaks afterwards", "points": ["the reactants' complex", {"point": "held point 2", "what": "No lower saddle was found for this part, in which Si8–O13 forms. In its place this is the structure relaxed with Si8–O13 held apart, from which DFT falls to the bonded side when it's let go.", "force_left_on_that_bond_eV_per_ang": 0.03, "free_energy_at_25_C_kJ_per_mol": {"ωB97M-V": -2.0, "PBE0-D3(BJ)": -4.6, "r²SCAN-D4": -1.1, "LC-ωPBE-D3(BJ)": -3.6, "ωB97M-V in C-PCM": -5.6}, "energy_without_thermal_terms_by_ωB97M-V_kJ_per_mol": -73.1, "centre": "Si8", "centre's_charge": 1.48, "centre's_neighbours": [{"atoms": "Si8–N10", "group": "NH₂(Si), which leaves", "length_ang": 1.862, "bond_order": 0.59, "charge": -0.95, "hydrogen_bonds_accepted": 0}, {"atoms": "Si8–N7", "group": "NH(Si)", "length_ang": 1.718, "bond_order": 0.82, "charge": -1.19, "hydrogen_bonds_accepted": 0, "angle_from_the_leaving_atom": 102}, {"atoms": "Si8–N9", "group": "NH(Si)", "length_ang": 1.719, "bond_order": 0.82, "charge": -1.19, "hydrogen_bonds_accepted": 0, "angle_from_the_leaving_atom": 102}, {"atoms": "Si8–O13", "group": "OH₂", "length_ang": 3.369, "bond_order": 0.03, "charge": -0.85, "hydrogen_bonds_accepted": 0, "angle_from_the_leaving_atom": 169}, {"atoms": "Si8–H22", "group": "H", "length_ang": 1.463, "bond_order": 0.91, "charge": -0.12, "angle_from_the_leaving_atom": 107}]}, "intermediate 2", "saddle 1", "the products' complex"], "barrier_at_25_C_kJ_per_mol": {"ωB97M-V": 6.1, "PBE0-D3(BJ)": 13.7, "r²SCAN-D4": 9.7, "LC-ωPBE-D3(BJ)": 12.3, "ωB97M-V in C-PCM": 5.6}}, "net_reaction": {"about": "That bond's reaction with the neutral reagent, between separate molecules in the continuum with no explicit water, each at 1 mol/L but for water, which is pure. Against eight measured equilibria, ωB97M-V's net reactions are 28 kJ/mol (109%) too favourable for the four in which HF replaces a borate's OH, and 6 (47%) off on average for the rest.", "smiles": "N1[SiH]2N[SiH]3N[SiH]1N[SiH](N2)N3 + O >> N[SiH]1N[SiH]2N[SiH](O)N[SiH](N1)N2", "free_energy_at_25_C_kJ_per_mol": {"ωB97M-V": -86.0, "PBE0-D3(BJ)": -89.3, "r²SCAN-D4": -96.9, "LC-ωPBE-D3(BJ)": -84.5, "CCSD(T)": -86.5, "ωB97M-V in C-PCM": -88.5}, "energy_without_thermal_terms_by_ωB97M-V_kJ_per_mol": -117.1}, "starts_in_the_search": 10619, "doubts": ["Some of these results are doubtful; see the notes after them."], "series": ["SiR with three bridges to the cage Si₄(NH)₆, in which what changes is the group R on the centre", "SiH–NH at a corner of the cage Si₄(NH)₆, whose other corners bear H with each etchant"], "notes_on_the_results": {"doubts": ["For intermediate 2: a further imaginary mode of 132i cm⁻¹ remained, though it was pushed along that mode and relaxed again.", "The highest point of the climb is held point 1, and no saddle, so the barrier is only a rough one."]}, "run_times": ["search by a learned potential (OrbMol-v2) plus a model of solvation (33 atoms): 929 s on 32 vCPUs (AMD EPYC).", "convergence of saddles, with the descents to their ends, by B3LYP-D4 in C-PCM water, in PySCF, 4 runs (33 atoms): 473 to 3,922 s each on 16 vCPUs (AMD EPYC).", "relaxation of the lowest candidates by B3LYP-D4 in C-PCM water, in PySCF, 5 runs (33 atoms): 260 to 1,000 s each on 16 vCPUs (AMD EPYC, Intel Xeon).", "vibrations by B3LYP-D4 in C-PCM water, in PySCF, 7 runs (33 atoms): 1,021 to 2,039 s each on 32 vCPUs (AMD EPYC, Intel Xeon).", "def2-TZVPD single points in PySCF, in four functionals in SMD water, and in ωB97M-V also in C-PCM and a vacuum, 10 runs (33 atoms): 765 to 1,084 s each on 8 vCPUs (AMD EPYC, Intel Xeon).", "search by a learned potential (OrbMol-v2) plus a model of solvation, 3 runs (13 to 23 atoms): 216 to 310 s each on 16 vCPUs (AMD EPYC, Intel Xeon).", "relaxation of the lowest candidates by B3LYP-D4 in C-PCM water, in PySCF, 2 runs (20 to 23 atoms): 157 to 328 s each on 8 vCPUs (AMD EPYC).", "vibrations by B3LYP-D4 in C-PCM water, in PySCF, 2 runs (20 to 23 atoms): 500 to 689 s each on 16 vCPUs (AMD EPYC).", "relaxation of the lowest candidates by B3LYP-D4 in C-PCM water, in PySCF, 2 runs (3 to 13 atoms): 17 to 107 s each on 4 vCPUs (AMD EPYC).", "vibrations by B3LYP-D4 in C-PCM water, in PySCF, 2 runs (3 to 13 atoms): 7 to 149 s each on 4 vCPUs (AMD EPYC, Intel Xeon).", "search by a learned potential (OrbMol-v2) plus a model of solvation (3 atoms): 10 s on 4 vCPUs (AMD EPYC).", "def2-TZVPD single points in PySCF, in four functionals in SMD water, and in ωB97M-V also in C-PCM and a vacuum, 4 runs (3 to 23 atoms): 18 to 755 s each on 4 vCPUs (AMD EPYC, Intel Xeon)."]}